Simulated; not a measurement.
{"formula": "BaIn4Ga2", "space_group": "Cmmm", "property": "orbital make-up of the electronic states", "method": {"name": "r²SCAN, with Löwdin's projections of the states", "program": "our DFT code", "known_error": "In our tests on 61 crystals, our DFT code and VASP agreed within 0.05 eV on a centre and 1 point on a share nine times in ten, but another choice of orbitals often changes a share by 10 to 60% of itself, and typically moves a centre by 0.1 eV, or by 0.3 for an early metal's d and 0.7 for a metal's p."}, "notes": ["Our DFT code projects the states on free atoms' orbitals, made orthogonal by Löwdin's method, and our own script averages over energy, so counts and shares are approximate.", "A shell's centre is the mean energy of the middle 80% of its filled states, over all its element's atoms, and its marks are the means around their 10% and 90% points. Its count includes its share of the bonds, so a formally empty shell has one too.", "Energies are from the Fermi level, and states are counted down to −17 eV. A shell may have gaps between its marks, so its centre is a mean and needn't be a level. Weight in a distant band can pull a mark far out, and the centre too.", "Densities of states are of both spins, and are converged to about 5%, except beside narrow peaks and in dips. Those at the Fermi level are averaged over about 0.1 eV, so beside a steep edge they take in its tail.", "The rest of the states lies in shells that aren't named, such as most elements' outer s, or in no orbital, as between the atoms. Most metals' empty p shells aren't projected on, so their neighbours' counts and shares take in part of that weight.", "The empty d shell of Ba is projected on for the shares, and not for the counts.", "The d shell of Ba is wide enough to take in part of the neighbours' states, so its weight at the Fermi level can be too high.", "These states are calculated without spin–orbit coupling, which would split Ba 5p and In 5p."], "structure": {"cell": {"a": 4.861, "b": 15.341, "c": 4.978}, "sites": [["Ba", "2a", 0, 0, 0], ["In", "4i", 0, 0.3135, 0], ["In", "4j", 0, 0.1812, 0.5], ["Ga", "4j", 0, 0.415, 0.5]], "relaxed_in": "r²SCAN", "starting_structure": "a calculated one from the Alexandria database"}, "values": {"filled_shells": {"Ba 5p": {"electrons_per_atom": 5.9, "centre_eV": -14.28, "lower_mark_eV": -14.4, "upper_mark_eV": -13.9}, "In 5s": {"electrons_per_atom": 1.2, "centre_eV": -5.05, "lower_mark_eV": -8.9, "upper_mark_eV": -1.2}, "In 5p": {"electrons_per_atom": 1.9, "centre_eV": -3.54, "lower_mark_eV": -8.4, "upper_mark_eV": -0.6}, "Ga 4s": {"electrons_per_atom": 1.2, "centre_eV": -6.14, "lower_mark_eV": -8.9, "upper_mark_eV": -1.7}, "Ga 4p": {"electrons_per_atom": 2.3, "centre_eV": -3.07, "lower_mark_eV": -7.5, "upper_mark_eV": -0.7}}, "states_at_the_fermi_level_per_eV_per_atom": 0.41, "mean_states_per_eV_per_atom_in_ranges_from_the_fermi_level": {"−1.5 to 0 eV": 0.4, "−0.3 to 0 eV": 0.4, "0 to 0.3 eV": 0.42, "0 to 1.5 eV": 0.49}, "shares_at_the_fermi_level_percent": {"In 5p": 38, "Ga 4p": 21, "In 5s": 18, "Ba 5d": 14, "Ga 4s": 5, "the rest": 4}, "states_at_the_fermi_level_per_eV_per_atom_of_its_element": {"Ba 5d": 0.39, "In 5s": 0.13, "In 5p": 0.27, "Ga 4s": 0.074, "Ga 4p": 0.3}}, "ground_state": {"method": "r²SCAN", "program": "our DFT code", "energy_above_hull_meV_per_atom": 71, "magnetic_order": "none"}, "notes_on_the_results": {"notes": ["Within 1.5 eV of the Fermi level the density of states, per eV and atom and averaged over about 0.1 eV, is highest (0.69) at +1.05 eV. Within 1.5 eV of the Fermi level it is lowest (0.32) at +0.50 eV."]}, "run_times": {"this_property": ["Our DFT code, r²SCAN single point with density of states, 2 runs (7 atoms, 448 k-points, 2,548-point k-mesh for the density of states): 23 to 28 s each on 16 vCPUs (AMD EPYC).", "Of these, the runs added for the analysis of the shells (methods run: r²SCAN) used 6.1 vCPU-minutes.", "Of these, the runs added for the analysis of the Fermi level (methods run: r²SCAN) used 7.5 vCPU-minutes.", "A calculation may also rest on runs that weren't added for it."]}}